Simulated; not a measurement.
{"formula": "BaLa2MgO5", "space_group": "Immm", "property": "Seebeck coefficient against doping and temperature", "of": {"carriers": "electrons"}, "method": {"name": "Boltzmann equation at a constant relaxation time, on r²SCAN's bands with spin–orbit coupling", "program": "The DFT code and BoltzTraP2 26.3.1", "known_error": "In our only tests with gaps over 1 eV in r²SCAN, on three oxides and TiCoSb, whose gaps reach 2.2 eV, it fell short of all 14 measured coefficients, typically by a third."}, "notes": ["BoltzTraP2 interpolated the bands from 188 k-points that symmetry leaves distinct, and misses further points near the edges by about 1 meV.", "Each mass is that of one parabolic band with as many electrons and the same conductivity or Seebeck coefficient.", "The values without an axis are for grains of all orientations side by side.", "While one sign of carrier conducts, the coefficient depends on how the relaxation time changes with energy, and not on its length. The second set of values has scattering in proportion to the density of states, which in doped crystals missed measurements by more, nearly always falling short, and sometimes had the wrong sign.", "The highest power factor is sought among the dopings of 10¹⁷ to 10²¹ per cm³ that give the coefficient the carriers' own sign, and leave the Fermi level within 0.5 eV of the gap.", "Doping only moves the Fermi level in the static crystal's bands, which is crude at 10²¹ per cm³. Phonon drag and polarons are left out, and whether the crystal can be so doped or so heated isn't calculated.", "The remaining notes are on the crystal's structure and ground state.", "The gap in r²SCAN is typically 20 to 30% too narrow, by our tests."], "values": {"net_doping_per_cm3": [1e+18, 1e+19, 1e+20, 1e+21], "seebeck_coefficient_microvolt_per_K": {"300 K": [-493, -298, -128, -40], "600 K": [-595, -398, -211, -76], "900 K": [-656, -458, -266, -107]}, "seebeck_coefficient_with_scattering_by_density_of_states_microvolt_per_K": {"300 K": [-434, -242, -81, -22], "600 K": [-530, -333, -151, -44], "900 K": [-589, -391, -202, -65]}, "seebeck_coefficient_by_axis_microvolt_per_K": {"a": {"300 K": [-478, -282, -110, -48], "600 K": [-576, -379, -195, -92], "900 K": [-649, -452, -264, -130]}, "b": {"300 K": [-495, -300, -129, -38], "600 K": [-596, -398, -211, -73], "900 K": [-654, -457, -264, -102]}, "c": {"300 K": [-497, -302, -131, -39], "600 K": [-598, -401, -214, -75], "900 K": [-658, -460, -267, -105]}}, "conductivity_over_relaxation_time_1e18_per_ohm_m_s": {"300 K": [0.031, 0.3, 2.9, 24], "600 K": [0.028, 0.28, 2.7, 23], "900 K": [0.026, 0.26, 2.6, 23]}, "conductivity_over_relaxation_time_by_axis_1e18_per_ohm_m_s": {"a": {"300 K": [0.014, 0.13, 1.1, 7.5], "600 K": [0.011, 0.11, 0.98, 7.8], "900 K": [0.0095, 0.094, 0.9, 8.2]}, "b": {"300 K": [0.029, 0.29, 2.8, 23], "600 K": [0.027, 0.27, 2.6, 23], "900 K": [0.025, 0.25, 2.5, 22]}, "c": {"300 K": [0.049, 0.49, 4.7, 41], "600 K": [0.046, 0.46, 4.5, 40], "900 K": [0.044, 0.44, 4.3, 39]}}, "fermi_level_above_the_conduction_band_bottom_eV": {"300 K": [-0.08, -0.02, 0.07, 0.29], "600 K": [-0.23, -0.1, 0.03, 0.28], "900 K": [-0.39, -0.21, -0.02, 0.27]}, "conductivity_mass_in_electron_masses": {"300 K": [0.92, 0.93, 0.97, 1.2], "600 K": [1.0, 1.0, 1.0, 1.2], "900 K": [1.1, 1.1, 1.1, 1.2]}, "seebeck_mass_in_electron_masses": {"300 K": [1.0, 1.0, 1.1, 1.3], "600 K": [1.1, 1.1, 1.1, 1.3], "900 K": [1.2, 1.2, 1.2, 1.3]}, "highest_power_factor_over_relaxation_time_1e10_W_per_m_K2_s": {"300 K": 4.7, "600 K": 15, "900 K": 27}, "doping_at_that_power_factor_per_cm3": {"300 K": 1e+20, "600 K": 4e+20, "900 K": 7e+20}, "seebeck_coefficient_at_that_power_factor_microvolt_per_K": {"300 K": -119, "600 K": -116, "900 K": -132}, "gap_of_these_bands_eV": 3.04}, "structure": {"cell": {"a": 3.89, "b": 6.054, "c": 11.904}, "sites": [["Ba", "2a", 0, 0, 0], ["La", "4j", 0.5, 0, 0.2959], ["Mg", "2c", 0.5, 0.5, 0], ["O", "2d", 0.5, 0, 0.5], ["O", "8l", 0, 0.241, 0.3584]], "relaxed_in": "r²SCAN", "starting_structure": "a calculated one, made by putting other elements into a structure from the Materials Project or the Crystallography Open Database and relaxing it with the learned potential PET-OMat"}, "ground_state": {"method": "r²SCAN", "program": "dft", "energy_above_hull_meV_per_atom": 20, "magnetic_order": "none"}, "notes_on_the_results": {"notes": ["The bands have a gap of 3.04 eV, against a gap of 3.04 eV without spin–orbit coupling. r²SCAN puts empty f bands too low and filled ones too high, so these results would be unreliable if the narrow f bands of La lay near a band edge, which this calculation doesn't tell.", "Within 0.3 eV of their bottom, the conduction bands have minima at the zone-boundary point k = (0, 0, 1) (one valley). Here k is in the reciprocal axes of the conventional cell. Valleys with a barrier of under 15 meV between them count as one."]}, "run_times": {"this_property": ["r²SCAN+SOC single point with band energies, 3 runs (9 atoms, 64 k-points): from 7 s (bands at 60 k-points) to 14 s (bands at 140 k-points) on 16 vCPUs (AMD EPYC), summing to 28 s.", "BoltzTraP2, band interpolation and Boltzmann transport (9 atoms, 10 bands, 188 irreducible k-points): 5 s on 4 vCPUs (AMD EPYC).", "BoltzTraP2, band interpolation and search for valleys (9 atoms, 10 bands, 188 irreducible k-points): 3 s on 4 vCPUs (AMD EPYC).", "Together these used 8.0 vCPU-minutes."]}}